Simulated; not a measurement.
{"formula": "Zr3Pd3Sb4", "space_group": "I-43d", "property": "lattice thermal conductivity", "of": {"temperature_K": 600}, "method": {"name": "the phonons' Boltzmann equation with three-phonon, four-phonon and isotope scattering, and wave-like tunnelling between branches, on forces from r²SCAN", "program": "The DFT code, phono3py 4.13 and FourPhonon 1.3, with our own scripts for the force constants", "known_error": "In our test of r²SCAN near 300 K on 44 crystals that are bonded in three dimensions, it lay typically 13% above single crystals' measured values and 50% above polycrystals', and one in ten was off by a factor of 2."}, "notes": ["The crystal is taken as perfectly ordered, and any mixing of its elements on one kind of site, as in a solid solution, would usually lower the conductivity, and greatly if their masses differ widely.", "The conductivity is a mean over directions, for the perfect lattice as it is at 0 K, whether or not that survives to this temperature.", "The force constants were fitted to the forces in 50 randomly displaced supercells, with Born charges found by perturbation theory with r²SCAN.", "The strongest bonds set the cubic forces' share, which says little of a loosely held atom.", "The carriers' medians are weighted by the heat that each mode carries, and that of the free path needn't be the product of the other two. These medians follow whichever modes still carry the heat, so more scattering can raise them.", "Branches are counted from the lowest at each wavevector.", "The phonons' mesh has 343 wavevectors, and a listed mode's share of the heat is that of all its equivalent wavevectors together. The modes nearest Γ also stand for the longer waves that the mesh misses, so their shares, and those of the lowest frequencies, depend on the mesh.", "Tunnelling between branches is in the conductivity, and is left out of the shares of the heat and of the medians.", "Wavevectors q are in the reciprocal axes of the conventional cell.", "The values leave out spin–orbit coupling."], "caution": "The crystal's structure or ground state is in some doubt; see the notes after the results.", "values": {"conductivity_W_per_m_K": 1.1, "isotopically_pure_conductivity_W_per_m_K": 1.1, "conductivity_in_100_nm_grains_W_per_m_K": 0.92, "frequency_below_which_heat_is_carried_in_100_nm_grains_cm-1": {"50%": 46, "90%": 133}, "percent_of_heat_by_the_lowest_three_branches_in_100_nm_grains": 68, "lattice_thermal_diffusivity_mm2_per_s": 0.56, "isochoric_heat_capacity_MJ_per_m3_K": 1.96, "heat_carriers": {"median_free_path_nm": 15, "median_speed_km_per_s": 2.2, "median_lifetime_ps": 6.2, "percent_of_heat_capacity_that_carries_half_the_heat": 0.56}, "frequency_below_which_heat_is_carried_cm-1": {"50%": 36, "90%": 117}, "percent_of_heat_by_frequency_cm-1": {"0 to 20": 19, "20 to 40": 33, "40 to 60": 22, "60 to 80": 9, "80 to 100": 5, "100 to 120": 3, "120 to 140": 3, "140 to 160": 4, "over 160": 3}, "percent_of_heat_by_branch": {"1": 25, "2": 21, "3": 27, "4": 1, "5": 1, "6": 3, "7 to 60": 21}, "modes_that_carry_the_most_heat": [{"branch": 3, "at": "q = (1/7, 1/7, 0)", "equivalent_wavevectors": 12, "frequency_cm-1": 33, "speed_km_per_s": 4.5, "lifetime_ps": 11, "percent_of_heat": 15.4}, {"branch": 1, "at": "q = (1/7, 1/7, 0)", "equivalent_wavevectors": 12, "frequency_cm-1": 17, "speed_km_per_s": 2.3, "lifetime_ps": 31, "percent_of_heat": 11.7}, {"branch": 2, "at": "q = (1/7, 1/7, 0)", "equivalent_wavevectors": 12, "frequency_cm-1": 18, "speed_km_per_s": 2.4, "lifetime_ps": 17, "percent_of_heat": 7.0}, {"branch": 3, "at": "q = (2/7, 1/7, 1/7)", "equivalent_wavevectors": 24, "frequency_cm-1": 55, "speed_km_per_s": 3.8, "lifetime_ps": 4.0, "percent_of_heat": 6.0}, {"branch": 2, "at": "q = (2/7, 1/7, 1/7)", "equivalent_wavevectors": 24, "frequency_cm-1": 29, "speed_km_per_s": 2.2, "lifetime_ps": 9.9, "percent_of_heat": 5.0}, {"branch": 3, "at": "q = (2/7, 0, 0)", "equivalent_wavevectors": 6, "frequency_cm-1": 46, "speed_km_per_s": 4.3, "lifetime_ps": 7.7, "percent_of_heat": 4.1}, {"branch": 1, "at": "q = (2/7, 1/7, 1/7)", "equivalent_wavevectors": 24, "frequency_cm-1": 29, "speed_km_per_s": 2.1, "lifetime_ps": 7.2, "percent_of_heat": 3.4}, {"branch": 2, "at": "q = (3/7, 2/7, 1/7)", "equivalent_wavevectors": 48, "frequency_cm-1": 43, "speed_km_per_s": 1.9, "lifetime_ps": 3.5, "percent_of_heat": 2.2}], "heat_capacity_weighted_anharmonic_linewidth_percent_of_frequency": 2.5, "cubic_forces_at_classical_thermal_displacements_percent_of_harmonic": 26, "four_phonon_percent_of_heat_carrying_phonons_scattering": 9, "tunnelling_percent_of_conductivity": 20}, "structure": {"cell": {"a": 9.419}, "sites": [["Zr", "12a", 0.375, 0, 0.25], ["Pd", "12b", 0.875, 0, 0.25], ["Sb", "16c", 0.089, 0.089, 0.089]], "relaxed_in": "r²SCAN", "starting_structure": "a calculated one from the Alexandria database"}, "ground_state": {"method": "r²SCAN", "program": "dft", "energy_above_hull_meV_per_atom": 58, "magnetic_order": "none"}, "notes_on_the_results": {"notes": ["The conductivity would be 8% higher without four-phonon scattering, and unchanged in the relaxation-time approximation.", "Our own correction for the longest sound waves, which phono3py's mesh samples poorly, gives 14% of the conductivity.", "The grains' walls are taken to scatter every phonon. The conductivity in grains includes 0.22 W/(m K) of tunnelling, which was calculated again with the walls' scattering added to the modes' widths.", "Tunnelling isn't calculated again for the mean values without four-phonon scattering and with one isotope of each element, but is held at 0.22 W/(m K).", "By the fitted force constants, the lowest optical mode at Γ is 73 cm⁻¹, with 53% of its kinetic energy on Pd and 41% on Sb; and the lowest mode of the waves that double the cell, at N, is 52 cm⁻¹, moving the atoms mostly across the wavevector, with 40% of its kinetic energy on Sb, 38% on Pd and 21% on Zr. A mode can be low because its atoms are heavy, so these shares needn't show which atom is held most loosely.", "A separate calculation of its harmonic spectrum, by frozen waves, found no imaginary mode at its own wavevectors.", "The remaining notes are on the crystal's structure and ground state.", "Without spin–orbit coupling, a narrow gap in r²SCAN of a compound of Sb, Te, Hg or Tl can be too wide as well as too narrow."]}, "run_times": {"this_property": ["Drawing of randomly displaced supercells: 2 s on 4 vCPUs (AMD EPYC).", "r²SCAN single point, 54 runs: from 7 s (60 atoms, 4 k-points) to 2.4 min (100 atoms, 12 k-points) on 16 vCPUs, summing to 29 min.", "r²SCAN DFPT permittivity and Born charges with their ground state (20 atoms, 4×4×4 k-mesh, further k-points of its own for the field's response): 36 s on 16 vCPUs (AMD EPYC).", "phono3py and FourPhonon, phonon Boltzmann transport with three-phonon scattering and randomly sampled four-phonon processes, after a fit of force constants to given forces (20 atoms, 343 three-phonon q-points): 92 s on 16 vCPUs (Intel Xeon).", "Together these used 8.4 vCPU-hours."]}}